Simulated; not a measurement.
{"step": "Al(N(CH3)2)2(Cp)* → Al(N(CH3)2)2* + (Cp)*", "abbreviations": {"Cp": "cyclopentadienyl, C5H5"}, "face": "Al₃Sc(111)", "about": "Part of a network of reactions for the thermal atomic layer deposition of Al3Sc on itself. The slab was cut from the crystal at rev-vdW-DF2's lattice (a = 4.094 Å), and is 7.3 Å thick, with its lowest 50% of atoms held and Al and Sc outermost. In rev-vdW-DF2 it had the lowest surface energy of 9 endings of 5 low-index faces that aren't polar, each in its smallest cell, at chemical potentials midway between those of the film's equilibria with its two neighbouring solids. In rev-vdW-DF2's tests of this slab with Cl, CO and an adatom, a finer k-mesh than the energies' moved an energy of adsorption by up to 0.03 eV (2.3%), a wider cell (where the site was the same) by 0.04 eV (2.8%), and more held layers by 0.11 eV (7.6%), where the percentages are of those energies' mean size.", "method": "Plane-wave PAW DFT in our DFT code. rev-vdW-DF2 made the structures and vibrations, from starts that learned potentials proposed, and r²SCAN+rVV10, optB88-vdW and RPBE are single points on those structures. optB88-vdW is close kin to rev-vdW-DF2, so their agreement shows little, and RPBE has no dispersion, so it binds large fragments too weakly. A star marks what is adsorbed. Each fragment is alone in its cell on a clean face, where a film that grows is crowded and rough. Energies are electronic, with no zero-point energy unless they say so. The slab is Al84Sc28, with its lowest 56 atoms held, in a cell of 2.03 nm² by 25 Å, with a dipole correction. Its k-mesh is 2×2 shifted for structures and 2×2 shifted for energies, which are extrapolated from a Gaussian smearing of 0.2 eV. Each energy had a search for lower electronic states. rev-vdW-DF2's also tested for a magnet, and the other methods have spin only where it found one. Wavenumbers are with the slab held still, so by the reduced mass the stretch of a bond to one of its atoms is too low, by up to about half where that atom is much the lighter. Reactants and products are each at their lowest found, and apart, from runs that aren't among those timed here. Free molecules and solids were relaxed in rev-vdW-DF2 too, in cells and meshes of their own, and each method has one cutoff for them and the slab. Atoms count as bonded within 1.22 times the sum of their covalent radii plus 0.1 Å, and hollows of different stacking aren't told apart.", "search": "The learned potential PET-MAD began 32 scans, and refined the lowest, which it also tried at 24 other places. Another learned potential climbed from 32 copies of the lowest tops. DFT tried 4 of the lowest paths, and a lower one may exist. Moves between sites and conformers are taken to be faster than the step. One calculator jumped between all these structures, which is the likely cause of any warning on its trajectory's energy.", "known_errors": ["Against 15 barriers of small molecules on Ru, Rh, Ir and NiAl, derived from measurements (three are those of functionals that match molecular beams, one of them RPBE), the mean absolute error was 0.41 eV (46% of the mean size) in rev-vdW-DF2, 0.50 (55%) in r²SCAN+rVV10, 0.35 (39%) in optB88-vdW and 0.16 (18%) in RPBE. On average rev-vdW-DF2 put the 7 from the gas 0.56 eV (77%) too low, the 5 splittings on the surface 0.29 eV (31%) too low and the 3 recombinations 0.28 eV (22%) too high. In rev-vdW-DF2, 29 differences between them of over 0.2 eV (0.87 on average) were 58% off, and 86% had the right sign. So rev-vdW-DF2 missed our pass mark (0.2 eV and 25%, with differences under 50% off and 85% right in sign). RPBE met it. Trends between faces are barely tested. No measured case had a halogen, a precursor or a large ligand, or was on Mo or a silicide.", "In all 26 whole reactions that were checked against tabulated enthalpies (of metal halides, carbonyls and RuO₄), all four methods put the way from the gaseous precursor to the film too far uphill, by a mean 1.6 to 1.9 eV a molecule (47% to 57% of the mean size). Their spread doesn't show this error, and how it's shared among the steps is unknown.", "A random 162 steps were searched again on PET-MAD alone, about three times as hard and from another seed. In rev-vdW-DF2 its top was over 0.1 eV lower (about 14% of a typical barrier) in 24, and that much higher in 11. Only 10 of the lower ones were converged saddles that lead to the products, and those were at most 0.5 eV lower.", "As a test of the program alone, VASP made r²SCAN+rVV10 single points on the same structures for 1099 steps of smaller fragments without spin. Its barriers differed from our DFT code's by a mean 0.004 eV (0.6% of their mean size), and by at most 0.03."], "outcome": "The top is a saddle that was converged on DFT's forces, with a negative curvature along its mode. DFT relaxations from its two sides gave the structures before and after it. Those could stop at 0.05 eV/Å, so either may be a shelf and no true minimum.", "top_above_the_reactants_eV": {"rev-vdW-DF2": 0.26, "r²SCAN+rVV10": 0.31, "optB88-vdW": 0.3, "RPBE": 0.09, "range": "0.22 eV, 92% of their mean size (0.05 eV without RPBE)"}, "top_above_the_free_molecule_eV": {"rev-vdW-DF2": -1.9, "r²SCAN+rVV10": -1.89, "optB88-vdW": -1.96, "RPBE": -0.05, "range": "1.91 eV, 132% of their mean size (0.07 eV without RPBE)", "signs": "agree"}, "reaction_energy_eV": {"rev-vdW-DF2": -0.87, "r²SCAN+rVV10": -0.86, "optB88-vdW": -0.78, "RPBE": -1.23, "range": "0.45 eV, 48% of their mean size (0.09 eV without RPBE)", "signs": "agree"}, "rates": {"about": "By transition-state theory, at kT/h over the highest in free energy of the top and the two sides, with no tunnelling, diffusion or count of equivalent paths. Where two fragments meet, a constant is per site, and is to be multiplied by both coverages. The adsorbate's atoms vibrate harmonically on a rigid slab, with imaginary modes and those under 50 cm⁻¹ raised to that, which understates the entropy of what is loosely bound.", "°C": [200, 300, 400], "forward": {"rev-vdW-DF2_zero_point_change_to_the_top_eV": -0.06, "rev-vdW-DF2_prefactor_over_the_top_at_300_°C_per_s": "5.3e+13", "log10_rate_constant_per_s": {"rev-vdW-DF2": [11.5, 12.0, 12.3], "r²SCAN+rVV10": [11.0, 11.6, 11.9], "optB88-vdW": [11.1, 11.7, 12.0], "RPBE": [13.0, 13.1, 13.1], "range": [2.0, 1.5, 1.2], "range_without_RPBE": [0.5, 0.4, 0.4]}}, "backward": {"rev-vdW-DF2_zero_point_change_to_the_top_eV": -0.04, "rev-vdW-DF2_prefactor_over_the_top_at_300_°C_per_s": "1.2e+12", "log10_rate_constant_per_s": {"rev-vdW-DF2": [0.5, 2.5, 3.9], "r²SCAN+rVV10": [0.1, 2.2, 3.7], "optB88-vdW": [1.0, 3.0, 4.3], "RPBE": [-1.9, 0.4, 2.1], "range": [2.9, 2.6, 2.2], "range_without_RPBE": [0.9, 0.8, 0.6]}}, "from_the_gas": {"about": "Of an ideal gas that is trapped at every collision, and then either leaves or takes this step, on 15 sites a nm².", "collisions_per_site_and_s_at_10_Pa": [6000.0, 5500.0, 5000.0], "log10_chance_per_collision": {"rev-vdW-DF2": [0.0, 0.0, 0.0], "r²SCAN+rVV10": [0.0, 0.0, 0.0], "optB88-vdW": [0.0, 0.0, 0.0], "RPBE": [-6.6, -6.6, -6.6], "range": [6.6, 6.6, 6.6], "range_without_RPBE": [0.0, 0.0, 0.0]}}}, "in_rev-vdW-DF2": {"apart": {"Al(N(CH3)2)2(Cp)*": "Al to 2 Al and 1 Sc; N to 1 Sc; N to 1 Al; C to 1 Sc", "Al(N(CH3)2)2*": "Al to 2 Al and 1 Sc; N to 1 Sc", "(Cp)*": "C to 1 Sc (×5)"}, "along_the_path": {"before": {"eV_against_the_top_on_the_structures_mesh": -0.03, "parting_Al1–C20_Å": 2.25, "bonded": "Al to 2 Al and 1 Sc; N to 1 Sc; C to 1 Sc"}, "top": {"eV_against_the_top_on_the_structures_mesh": 0.0, "parting_Al1–C20_Å": 2.62, "bonded": "Al to 1 Al and 1 Sc; N to 1 Sc; C to 1 Sc"}, "after": {"eV_against_the_top_on_the_structures_mesh": -1.06, "parting_Al1–C20_Å": 5.08, "bonded": "Al to 2 Al and 1 Sc; N to 1 Sc; C to 1 Sc (×5)"}}, "at_the_top": {"bonds_to_the_slab_Å": {"Al1–Al(s)": [2.59], "Al1–Sc(s)": [2.93], "N6–Sc(s)": [2.38], "C26–Sc(s)": [2.44]}, "own_bonds_Å": {"Al1–N6": 1.91, "C2–N6": 1.48, "N6–C7": 1.47, "Al1–N15": 1.81, "C11–N15": 1.45, "N15–C16": 1.45, "C20–C22": 1.41, "C22–C24": 1.42, "C24–C26": 1.43, "C20–C28": 1.43, "C26–C28": 1.41}, "bader_charge_e": "not given, as its basins were doubtful", "work_function_eV": {"clean": 4.43, "with_it": 4.11}, "d_band_centre_of_the_bonded_atoms_when_clean_eV": 1.96, "largest_move_of_a_slab_atom_Å": 0.24, "wavenumbers_cm-1": "61i 45 55 59 81 85 102 104 121 131 143 160 185 187 193 224 227 236 252 270 300 306 358 372 418 526 570 584 622 691 714 747 801 809 836 852 898 967 981 998 1020 1033 1036 1049 1074 1076 1090 1106 1119 1123 1154 1205 1223 1248 1329 1335 1381 1384 1386 1406 1411 1412 1415 1415 1424 1430 1440 1447 1453 1464 2827 2844 2854 2872 2877 2881 2914 2922 2925 2983 2993 2995 3013 3072 3094 3119 3138", "structure_Å": "Al1 0.00 0.00 2.24; C2 1.82 2.01 3.08; H3 2.24 3.00 2.82; H4 2.53 1.24 2.75; H5 1.73 1.96 4.18; N6 0.50 1.83 2.43; C7 -0.44 2.80 3.03; H8 -0.10 3.83 2.85; H9 -0.50 2.66 4.13; H10 -1.44 2.69 2.61; C11 0.81 -2.47 3.55; H12 1.80 -2.72 3.97; H13 0.05 -3.06 4.12; H14 0.80 -2.82 2.50; N15 0.55 -1.04 3.61; C16 0.51 -0.58 4.99; H17 1.49 -0.73 5.50; H18 -0.26 -1.11 5.58; H19 0.28 0.50 5.04; C20 -2.46 0.05 3.14; H21 -1.68 0.51 3.76; C22 -2.68 -1.33 2.98; H23 -1.99 -2.13 3.24; C24 -4.00 -1.51 2.49; H25 -4.52 -2.47 2.44; C26 -4.62 -0.22 2.41; H27 -5.69 -0.03 2.30; C28 -3.65 0.74 2.77; H29 -3.83 1.81 2.88; Sc(s) 0.60 1.85 0.05; Al(s) 0.07 -1.06 -0.13; Sc(s) -4.86 -0.07 -0.01"}}, "notes": ["Whatever has over nine atoms other than H is in a wider cell than the rest. Each energy is taken against its own cell's clean slab.", "No barrier was sought between the gas and its adsorbed state."], "run_times": ["a search for a fragment's poses with the learned potential PET-MAD (141 atoms): 1,379 s on 16 vCPUs (Intel Xeon).", "a search for a step's saddles with the learned potential PET-MAD (141 atoms): 1,914 s on 16 vCPUs (AMD EPYC).", "rev-vdW-DF2 search for a saddle and its ends in our DFT code, with the learned potential PET-MAD choosing the steps, 2 runs (141 atoms): 1,651 to 3,294 s each on 16 vCPUs (Intel Xeon).", "rev-vdW-DF2 relaxation of a slab in our DFT code (112 atoms): 53 s on 16 vCPUs (AMD EPYC).", "rev-vdW-DF2 single point on a slab in our DFT code, with a search for lower electronic states, 3 runs (112 to 141 atoms): 30 to 324 s each on 16 vCPUs (AMD EPYC).", "r²SCAN+rVV10 single point on a slab in our DFT code, with a search for lower electronic states, 2 runs (112 to 141 atoms): 125 to 126 s each on 16 vCPUs (AMD EPYC).", "optB88-vdW single point on a slab in our DFT code, with a search for lower electronic states, 2 runs (112 to 141 atoms): 43 to 47 s each on 16 vCPUs (AMD EPYC).", "RPBE single point on a slab in our DFT code, with a search for lower electronic states, 2 runs (112 to 141 atoms): 31 to 44 s each on 16 vCPUs (AMD EPYC, Intel Xeon).", "searches for saddles and their ends with a learned potential, and not DFT (141 atoms): 11 s on one shared H100.", "rev-vdW-DF2 force constants of an adsorbate by finite differences in our DFT code, 5 runs (141 atoms): 657 to 2,516 s each on 16 vCPUs (AMD EPYC, Intel Xeon)."]}